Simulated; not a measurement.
{"film": "amorphous In–Ga–Zn oxide (In:Ga:Zn = 1:4:1)", "defect": "an oxygen vacancy", "method": "Plane-wave PAW DFT in VASP 6.6.1, with the potentials In_d, Ga_d_GW, Zn, O and H, at 450 eV, in a periodic amorphous cell of about 72 metal atoms, made self-consistent at the one k-point (¼, ¼, ¼). Each run begins with a rough one in PBEsol, which in a charged cell gives a BRMIX warning, as it starts from neutral atoms. Every run is a single point at a structure that r²SCAN relaxed in our DFT code, in a cell that a learned potential had quenched. A defect's structure is a minimum from a search about one site. It needn't be the lowest there, nor its charge the stable one. The cell has one defect for about 100 O, and a uniform background cancels any charge. Its O are matched to the perfect film's by the least movement, which also names any vacant site, and a distance from the defect is from the nearest of that site and its H. r²SCAN and LAK are meta-GGAs, and HSE06 is a screened hybrid. A shift is a core electron's binding energy, as XPS sees it, less its element's mean in the perfect cell. An initial-state shift has no hole, and is that of the depth of r²SCAN's 1s level, for the metals too. A shift with the hole comes from the cost in total energy of taking an electron from one atom's O 1s, In 3d, Ga 2p or Zn 2p shell and out of the cell, while the valence electrons relax, without spin, and the atoms and the other core electrons are held. That cost less the 1s level's depth is set against its mean over eight O, or two atoms of that metal, drawn at random from the perfect cell, and the difference is added to the initial-state shift. A defect's cell is aligned with the perfect one on the levels of the half of the atoms that lie furthest from the defect. The atoms described are any hydroxyl's O, the nearest metal to any H on metal and, where electrons are trapped, the nearby metal or pair of metals whose spheres gain most s electrons in r²SCAN. Beside an H, those must also match the metals that hold the electrons in our DFT code. If that leaves no O or no metal, the most changed one is added, which is that within 4 Å whose 1s level the defect moves most, up or down. In, Ga and Zn count as bonded to O within 2.65, 2.35 and 2.5 Å, and to H within 2.45, 2.2 and 2.25, and H to O within 1.3.", "film's_making": "The film is modelled by 8 cubic, periodic and stoichiometric cells of 174 atoms, with no surface and no hydrogen of their own. A learned potential cooled each from a melt, at 10 K/ps from 1,900 to 700 K, at no pressure. r²SCAN relaxed the cells to zero pressure, though a cube keeps a shear stress of about 1 GPa, and aged them: it put a vacancy (neutral, and +2) or a proton at each O, or a hydride beside each metal atom, relaxed, undid that and relaxed again, and kept any form that was over 0.04 eV lower with no O–O or metal–metal bond. A wider search can still find lower ones. A sputtered or ALD film isn't made so, and its structure may differ.", "known_errors": "An initial-state shift can have the wrong sign beside a defect: in our first 450 or so defects, r²SCAN's hole added 0.4 to 1.0 eV at a hydroxyl, and took 0.3 to 1.0 eV from a metal with trapped electrons, 0.2 ± 0.1 from a hydride's metal and 0.1 ± 0.2 from an O beside a vacancy. Beside a charged defect that was alone, with no free carriers, the shifts would be roughly 0.2 eV higher for each positive charge and lower for each negative one, which can be 100% of them, and that isn't added. The few drawn atoms leave the zero of the shifts with a hole unsure by about 0.04 eV, or 8% of a shift of 0.5 eV. In five defects' cells, a cutoff of 600 eV or four k-points moved r²SCAN's shifts by at most 0.01 eV, or 2% of their mean size. Between gases, such shifts were within about 5% of those of PySCF with all electrons, though each metal had only two or three gases. No larger cell was tried, and no second code has repeated a film.", "lab_check": "Against hydroxyls' measured O 1s shifts in eight crystalline hydroxides and oxyhydroxides, r²SCAN's were 14% (0.16 eV) off on average, mostly too small, which passes our bar of 25%. LAK's and HSE06's were 12% off. In amorphous InGaZnO₄, ZnGa₂O₄ and ZnAl₂O₄, seven separations of O 1s from a metal's line, less the same in that metal's own oxide, were 92% (0.23 eV) off in r²SCAN, which misses that bar, though the sources themselves scatter by 0.1 to 0.3 eV. The shifts of metal–metal bonds in GaSe and InSe had the right sign and were 33% too small, but are too few for a test. No shift at a vacancy or a hydride was checked.", "series": "XPS shifts: oxygen vacancies in amorphous In–Ga–Zn oxide (In:Ga:Zn = 1:4:1)", "cell": {"name": "cell 6, site 145", "atoms_with_no_defect": "In12 Ga48 Zn12 O102", "side_Å": 13.08, "film's_density_g/cm³": 5.53}, "charge": "+2", "metals_about_the_vacant_site_in_the_perfect_film": "InGa2", "atoms_within_4_Å_of_the_defect_or_described_below,_by_their_numbers_in_this_cell,_xyz_in_Å": "the vacant site: 0.00 0.00 0.00; In 0: 0.92 1.57 -0.33; O 94: 0.57 0.53 1.77; Ga 21: -0.72 -1.80 -0.98; Ga 32: -0.42 -0.99 2.23; O 75: -1.16 2.04 -0.93; O 117: -0.56 -2.36 0.96; O 144: 1.27 -2.02 -1.09; O 107: -2.53 -1.09 -0.51; O 163: -1.00 -0.74 -2.56; O 95: 2.71 0.39 -0.83; O 114: -2.12 -0.06 2.36; In 1: -2.55 0.67 -1.89; Ga 35: 2.67 -1.15 -1.88; O 160: 1.32 3.06 1.03; O 153: 1.67 2.62 -2.11; In 10: 0.95 2.29 2.97; O 123: 1.91 -0.15 -3.40; In 5: -3.80 -0.22 1.11; O 164: -0.69 -3.53 -1.69", "about_this_form": ["The film doesn't go back once this defect is undone, so its changes include a lasting rearrangement."], "atoms": [{"line": "O 1s of atom 117", "is": "the most changed O within 4 Å", "neighbours_(and_how_many_O_each_metal_has)": "Ga at 1.88 Å (4 O), Ga at 1.96 Å (5 O), Ga at 2.02 Å (5 O)", "from_the_defect_Å": 2.61, "in_the_perfect_film": "Ga at 1.87 Å (4 O), Ga at 1.89 Å (5 O), Ga at 2.14 Å (6 O)", "moved_from_there_Å": 0.03, "initial-state_shift_in_r²SCAN_eV": 0.23, "of_which_the_change_from_the_perfect_film_eV": 0.57, "shift_with_the_hole_eV": {"r²SCAN": 0.08, "LAK": 0.08, "HSE06": 0.08}}, {"line": "Ga 2p of atom 21", "is": "the most changed metal within 4 Å", "neighbours": "O at 1.87, 1.93, 2.00, 2.00 and 2.02 Å; nearest metal Ga at 2.77 Å", "from_the_defect_Å": 2.17, "in_the_perfect_film": "O at 1.91, 1.94, 1.94, 2.03, 2.14 and 2.19 Å; nearest metal Ga at 2.82 Å", "moved_from_there_Å": 0.33, "initial-state_shift_in_r²SCAN_eV": 0.39, "of_which_the_change_from_the_perfect_film_eV": 0.56, "shift_with_the_hole_eV": {"r²SCAN": 0.29, "LAK": 0.34, "HSE06": 0.32}}], "other_atoms_within_4_Å": {"columns": "the atom (and its neighbours), its distance from the defect in Å, its initial-state shift in r²SCAN, and the change in that from the perfect film, in eV", "rows": ["In 0 (5 O, was 4 O) 1.85 0.62 0.42", "O 94 (In2Ga, was InGaZn) 1.93 -0.04 0.26", "Ga 32 (4 O) 2.47 0.41 0.49", "O 75 (In2Ga) 2.52 -0.07 0.23", "O 144 (Ga3) 2.62 0.02 0.34", "O 107 (In2Ga2) 2.80 0.23 0.41", "O 163 (InGa2) 2.84 -0.29 0.20", "O 95 (InGa2, was Ga3) 2.86 -0.06 0.45", "O 114 (InGa2) 3.17 0.35 0.20", "In 1 (6 O) 3.24 -0.01 0.20", "Ga 35 (5 O, was 4 O) 3.46 0.12 0.35", "O 160 (In2Ga) 3.49 -0.24 -0.37", "O 153 (InGa2) 3.76 0.10 -0.37", "In 10 (5 O) 3.86 0.40 0.22", "O 123 (Ga3) 3.91 -0.12 0.27", "In 5 (5 O) 3.97 0.38 0.17", "O 164 (Ga3) 3.98 -0.03 0.20"]}, "initial-state_shifts_in_r²SCAN_of_the_cell's_101_O": {"mean_change_from_the_perfect_film_of_the_12_within_4_Å_eV": 0.2, "greatest_eV": {"here": 0.98, "at_the_same_sites_in_the_perfect_film": 0.88}, "number_over_+0.8_eV": {"here": 2, "at_the_same_sites_in_the_perfect_film": 1}}, "rough_addition_to_the_shifts_beside_the_defect_if_it_were_alone,_with_no_background_or_free_carriers,_as_a_point_charge_in_the_film's_calculated_static_permittivity_eV": 0.43, "mean_seconds_for_one_hole_on_16_vCPUs,_with_the_last_two_starting_from_r²SCAN's_orbitals": {"the start in PBEsol": 345, "r²SCAN": 517, "LAK": 554, "HSE06": 3391}, "run_times": ["r²SCAN ground state, with core levels and field gradients, in VASP, 2 runs (173 to 174 atoms): 537 to 579 s each on 16 vCPUs (Intel Xeon).", "single points with a core hole in r²SCAN, then LAK, then HSE06, in VASP, 2 runs (173 atoms): 4,402 to 5,217 s each on 16 vCPUs (AMD EPYC).", "LAK ground state, with core levels and field gradients, in VASP (173 atoms): 706 s on 16 vCPUs (Intel Xeon).", "HSE06 ground state, with core levels and field gradients, in VASP (173 atoms): 3,410 s on 16 vCPUs (AMD EPYC)."]}